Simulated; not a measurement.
{"formula": "La3ScAu2", "space_group": "Ibam", "property": "orbital make-up of the electronic states", "method": {"name": "r²SCAN, with Löwdin's projections of the states", "program": "our DFT code", "known_error": "In our tests on 61 crystals, our DFT code and VASP agreed within 0.05 eV on a centre and 1 point on a share nine times in ten, but another choice of orbitals often changes a share by 10 to 60% of itself, and typically moves a centre by 0.1 eV, or by 0.3 for an early metal's d and 0.7 for a metal's p."}, "notes": ["Our DFT code projects the states on free atoms' orbitals, made orthogonal by Löwdin's method, and our own script averages over energy, so counts and shares are approximate.", "A shell's centre is the mean energy of the middle 80% of its filled states, over all its element's atoms, and its marks are the means around their 10% and 90% points. Its count includes its share of the bonds, so a formally empty shell has one too.", "Energies are from the Fermi level, and states are counted down to −12 eV, or −17 for La 5d and Sc 3d. A shell may have gaps between its marks, so its centre is a mean and needn't be a level. Weight in a distant band can pull a mark far out, and the centre too.", "Densities of states are of both spins, and are converged to about 5%, except beside narrow peaks and in dips. Those at the Fermi level are averaged over about 0.1 eV, so beside a steep edge they take in its tail.", "The rest of the states lies in shells that aren't named, such as most elements' outer s, or in no orbital, as between the atoms. Most metals' empty p shells aren't projected on, so their neighbours' counts and shares take in part of that weight.", "The d shells of La and Sc are wide enough to take in part of the neighbours' states, so their weight in the filled states and at the Fermi level can be too high.", "The f shell of La is empty in the free atom, so its count is mixed in from other states, and its weight in the filled states and at the Fermi level depends much on the projection.", "These states are calculated without spin–orbit coupling, which would split Au 5d."], "structure": {"cell": {"a": 7.107, "b": 14.444, "c": 6.949}, "sites": [["La", "4a", 0, 0, 0.25], ["La", "8j", 0.2126, 0.3093, 0], ["Sc", "4b", 0.5, 0, 0.25], ["Au", "8j", 0.217, 0.6069, 0]], "relaxed_in": "r²SCAN", "starting_structure": "a calculated one from the Alexandria database"}, "values": {"filled_shells": {"La 5d": {"electrons_per_atom": 2.3, "centre_eV": -1.41, "lower_mark_eV": -4.9, "upper_mark_eV": -0.2}, "La 4f": {"electrons_per_atom": 0.1, "centre_eV": -1.59, "lower_mark_eV": -5.2, "upper_mark_eV": -0.1}, "Sc 3d": {"electrons_per_atom": 1.8, "centre_eV": -1.74, "lower_mark_eV": -5.2, "upper_mark_eV": -0.2}, "Au 5d": {"electrons_per_atom": 9.4, "centre_eV": -5.13, "lower_mark_eV": -5.4, "upper_mark_eV": -4.9}}, "states_at_the_fermi_level_per_eV_per_atom": 1.02, "mean_states_per_eV_per_atom_in_ranges_from_the_fermi_level": {"−1.5 to 0 eV": 0.91, "−0.3 to 0 eV": 0.98, "0 to 0.3 eV": 0.83, "0 to 1.5 eV": 1.4}, "shares_at_the_fermi_level_percent": {"La 5d": 52, "Sc 3d": 17, "La 4f": 6, "Au 5d": 2, "the rest": 23}, "states_at_the_fermi_level_per_eV_per_atom_of_its_element": {"La 5d": 1.06, "La 4f": 0.12, "Sc 3d": 1.03, "Au 5d": 0.069}}, "ground_state": {"method": "r²SCAN", "program": "our DFT code", "energy_above_hull_meV_per_atom": 51, "magnetic_order": "none"}, "notes_on_the_results": {"notes": ["Within 1.5 eV of the Fermi level the density of states, per eV and atom and averaged over about 0.1 eV, is highest (2.90) at the upper end of that range. Within 1.5 eV of the Fermi level it is lowest (0.38) at −1.10 eV."]}, "run_times": {"this_property": ["Our DFT code, r²SCAN single point with density of states (12 atoms, 6×6×6 k-mesh, 11×11×11 k-mesh for the density of states): 62 s on 16 vCPUs (Intel Xeon)."]}}